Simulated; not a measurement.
{"formula": "Y2CuGa", "space_group": "P4/mmm", "property": "optical response and colour of a metal", "method": {"name": "r²SCAN", "program": "dft", "known_error": "In our tests on 21 metals, its reflectance near 633 nm missed the measured one by 4 percentage points in the median, but by 19 to 28 in copper, TiN and AuAl₂, and in an earlier test by 38 in VN."}, "notes": ["The spectrum is that of independent particles, without local fields or spin–orbit coupling. The free electrons' damping isn't calculated, but taken as 0.1 eV. The transitions between bands are smeared by 0.1 eV, and their lifetimes, which would smooth peaks and dips, are left out.", "A reflectance is a flat surface's at normal incidence, and the colour is that of its mirror reflection in daylight. They and ε are means over polarisations. The film is free-standing and has that mean ε, and the sunlight is AM1.5G. The sphere is far smaller than the wavelength, and a value for a range is a mean over photon energy. The dip is the lowest clear local minimum from 390 to 750 nm, and its place is only rough.", "r²SCAN puts the filled d bands of Cu too high, so any transitions from them begin too low, in a true metal by some tenths of an eV.", "The lowest plasmon is taken as the first energy at which ε₁ rises through zero with an ε₂ under 2, or under 5 if that zero is sharp. The strongest peak of energy loss can lie far higher. Over 8 eV ε₁ often grazes zero, so the plasmon can be many eV wide, and another zero could have counted. Its energy hasn't been tested against measurement."], "values": {"unscreened_plasma_energy_of_free_electrons_eV": 4.21, "least_unscreened_plasma_energy_over_polarisations_eV": 4.16, "polarisation_of_plasmon_and_onset": "none, as they are those of the mean ε", "lowest_plasmon_eV": 13.29, "interband_onset_eV": null, "reflectance_percent": {"450 nm": 47, "550 nm": 48, "633 nm": 49, "650 nm": 50}, "permittivity_at_633_nm": {"ε1": 1.7, "ε2": 17}, "dip_in_reflectance": {"wavelength_nm": 420, "reflectance_percent": 45}, "interband_ε2": {"0.5 eV": 20, "0.75 eV": 13, "1 eV": 9.0, "1.25 eV": 14, "1.5 eV": 22, "2 eV": 16, "3 eV": 13, "5 eV": 7.3}, "colour_CIELAB": {"L*": 74, "a*": 0, "b*": 1, "C*": 1}, "sunlight_absorbed_by_an_opaque_piece_percent": 48, "daylight_through_a_10_nm_film_percent": 28, "width_of_hyperbolic_range_eV": 0.0, "absorption_of_a_small_sphere_in_water_um2_per_um3": {"400 to 700 nm": 16, "700 to 1350 nm": 6.7}, "mean_interband_ε2_from_800_to_2500_nm": 15}, "structure": {"cell": {"a": 4.983, "c": 3.539}, "sites": [["Y", "2e", 0, 0.5, 0.5], ["Cu", "1a", 0, 0, 0], ["Ga", "1c", 0.5, 0.5, 0]], "relaxed_in": "r²SCAN", "starting_structure": "a calculated one from the Alexandria database"}, "ground_state": {"method": "r²SCAN", "program": "dft", "energy_above_hull_meV_per_atom": 67, "magnetic_order": "none"}, "notes_on_the_results": {"notes": ["The free electrons' plasma energy is 4.21 eV (4.2 across c and 4.3 along c). The mean ε₁ first rises through zero at 1.03 eV, but with an ε₂ of 10 that is too damped to count as a plasmon. The lowest zero that is sharp, or has little loss, is the plasmon at 13.29 eV.", "Up to 8 eV, the mean ε₂ of the transitions between bands has a local peak of 22 at 1.5 eV. It is already over 1 at 0.3 eV, the lowest energy that is looked at, so no onset is given. A clear window, in which it stays under 1 just above the plasmon, is looked for only where the plasmon lies under 5 eV.", "At 633 nm, depending on the polarisation, it reflects 48% across c and 51% along c, a contrast of 3 points.", "Between 0.5 and 5 eV, a small sphere of it in water absorbs with its most prominent peak at 1.06 eV, where its cross-section for each volume is 8.5 μm² per μm³ and ε is −2.6 + 11i for the polarisation that absorbs most. By 5 eV that cross-section has risen further, to 73. The sphere's plasmon needs ε₁ near −3.5 and a small ε₂.", "From 3.27 eV to 3.62 eV, ε₁ is negative for one polarisation and positive for another, and that is the widest of several such stretches. But to count as hyperbolic it has to be larger in size than ε₂ in both, and no such range is 0.05 eV wide. Within that stretch it comes nearest at 3.56 eV, where ε is −2.3 + 12i across c and 0.79 + 13i along c.", "The remaining notes are on the crystal's structure and ground state.", "Another structure of this formula, one built by analogy with a form of Pm₂CuGa, in space group Fm-3m, lies 24 meV per atom below the crystal."]}, "run_times": {"this_property": ["r²SCAN single point with independent-particle optics (4 atoms, 648 k-points, 324-point k-mesh for the optics, 64 bands, k·p interpolation between the k-points): 43 s on 4 vCPUs (Intel Xeon)."]}}